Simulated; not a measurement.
{"formula": "CsEuBi", "space_group": "P4/nmm", "property": "Mössbauer parameters", "of": {"nucleus": "151Eu"}, "method": {"name": "r²SCAN+rVV10", "program": "dft", "known_error": "In our tests its isomer shifts missed 26 measured ones by 1.3 mm/s on average, of a range of 14."}, "notes": ["The parameters are for atoms at rest. Velocities are for the γ ray of 21.54 keV. The coupling is eQVzz, for the ground level's tabulated quadrupole moment Q of +903 mb (Stone, IAEA, INDC(NDS)-0833, 2021).", "The isomer shift is against EuF₃, from the density at the nucleus by a straight line that is fitted to the measured shifts of 26 sites. It spreads the shifts of Eu(II) about half as widely again as they are measured. For Eu(III) it has held only in oxides and a fluoride. Beside Cl and Br, r²SCAN left that ion partly divalent, and its shift 4 mm/s too low. We haven't compared this nucleus's calculated couplings with measured ones.", "Spin–orbit coupling is left out, which can move the gradients at and beside Eu and Bi. In our tests it moved some heavy elements' by next to nothing, and Bi's in Bi₂Se₃ by over half.", "The gradients are those of the magnetic state, whose order, uneven filling of the orbitals or slight distortion can give a site a gradient or an asymmetry that the structure's symmetry forbids.", "The remaining notes are on the crystal's structure and ground state.", "r²SCAN can make the volume of a compound of divalent Eu 5% too small.", "r²SCAN puts europium's filled 4f states too high, so the real gap may be much wider than r²SCAN's.", "The ground state's two gaps alone don't show whether spin–orbit coupling has inverted the bands.", "With spin–orbit coupling a gap in r²SCAN+rVV10 is usually too narrow, unless the bands are inverted, so it needn't be nearer the real one than the gap without.", "r²SCAN+rVV10 can choose the wrong magnetic order, or give one to a crystal that really has none."], "caution": "The crystal's structure or ground state is in some doubt; see the notes after the results.", "structure": {"origin_choice": 2, "cell": {"a": 5.618, "c": 8.958}, "sites": [["Cs", "2c", 0.25, 0.25, 0.3667], ["Eu", "2a", 0.75, 0.25, 0], ["Bi", "2c", 0.25, 0.25, 0.8015]], "relaxed_in": "r²SCAN+rVV10", "starting_structure": "a calculated one from the Alexandria database"}, "values": {"sites": {"Eu": {"isomer_shift_mm_per_s": -9.7, "quadrupole_coupling_mm_per_s": 7.47, "Vzz_1e21_V_per_m2": 5.94, "asymmetry": 0, "Vzz_axis": "along c"}}}, "ground_state": {"method": "r²SCAN+rVV10", "program": "dft", "energy_above_hull_meV_per_atom": 0, "magnetic_order": "ferromagnetic", "kind_of_order_is_decided_in_this_method": false}, "notes_on_the_results": {"notes": ["No hyperfine field is given, since in our tests at Eu and Gd its contact part was 3 to 8 times the whole measured field.", "The remaining notes are on the crystal's structure and ground state.", "The magnetic order is undecided, since the lowest states are too close to rank with confidence."]}, "run_times": {"this_property": ["r²SCAN+rVV10 single point with electric field gradients (6 atoms, 256 k-points, spin-polarised): 2.6 min on 4 vCPUs (Intel Xeon)."]}}